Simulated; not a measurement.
{"formula": "Ba2Mg3Zn2", "space_group": "C2/m", "property": "plasma frequency and Fermi velocity", "method": {"name": "r²SCAN", "program": "The DFT code and BoltzTraP2 26.3.1", "known_error": "In our tests on 28 metals, its plasma frequencies missed the measured ones by 13% in the median and were mostly too high, most of all in the magnets Fe and FeSn, at 1.7 and 2.6 times the measured."}, "notes": ["BoltzTraP2 interpolated the bands from 2017 irreducible k-points. The sums over the Fermi surface are at 300 K, without spin–orbit coupling. The plasma frequency is Drude's, unscreened. All electrons are taken to have one mean free path λ, which isn't calculated. Correlations that make electrons heavier are left out.", "These are the figures of the magnetic order that is given, and can change much with that order."], "structure": {"cell": {"a": 12.443, "b": 4.632, "c": 8.389, "beta": 120.58}, "sites": [["Ba", "4i", 0.367, 0, 0.2283], ["Mg", "2a", 0, 0, 0], ["Mg", "4i", 0.1515, 0, 0.4274], ["Zn", "4i", 0.3617, 0, 0.7943]], "relaxed_in": "r²SCAN", "starting_structure": "a calculated one from the Alexandria database"}, "values": {"plasma_frequency_eV": 3.66, "rms_fermi_velocity_1e5_m_per_s": 4.88, "resistivity_times_mean_free_path_1e-16_ohm_m2": 20.5, "lowest_plasma_frequency_eV": 2.59, "highest_plasma_frequency_eV": 4.54, "resistivity_times_mean_free_path_along_best_axis_1e-16_ohm_m2": 14.5, "resistivity_times_mean_free_path_along_worst_axis_1e-16_ohm_m2": 31.0, "spin_polarisation_of_current_percent": -6}, "ground_state": {"method": "r²SCAN", "program": "dft", "energy_above_hull_meV_per_atom": null, "magnetic_order": "ferrimagnetic", "kind_of_order_is_decided_in_this_method": false}, "notes_on_the_results": {"notes": ["The plasma frequency is 4.54 eV along b, 3.58 at 21° from the normal to the ab plane and 2.59 at 2° from [10−1], with a root mean square of 3.66.", "The resistivity times λ is 14.5 × 10⁻¹⁶ Ω m² along b, 22.0 at 23° from [101] and 31.0 at 2° from [10−1], with a harmonic mean of 20.5.", "The mean plasma frequency is 2.50 eV for the majority spin and 2.67 eV for the minority spin, which add in squares. In these sums the two spins have 0.28 and 0.36 states per eV and atom, with root-mean-square velocities of 5.05 and 4.75 × 10⁵ m/s. With one relaxation time, the current's spin polarisation is 6%, in favour of the minority spin.", "The remaining notes are on the crystal's structure and ground state.", "The magnetic order is undecided, since the lowest states are too close to rank with confidence. The spin density's absolute value adds up to 1.02 μB per formula unit, and the moments within atomic spheres, without their signs, to 0.16. Before it's relaxed, this state lies 3.7 meV per atom below the one without spin, and 3.6 on a finer k-mesh. DFT often gives a metal weak moments that the real one lacks, so this one's may not be real.", "The lowest antiferromagnetic state lies 0.1 meV per atom above this one, with the full k-points and before either is relaxed.", "The energy above the hull has no value, since the competing phases weren't searched for spins that no one atom holds, which could lower them too. The crystal's state without spin lies at least 28 meV per atom above the hull, by our list of measured and predicted phases in the same method, and perhaps much more."]}, "run_times": {"this_property": ["r²SCAN single point with band energies, 5 runs (7 atoms, 576 k-points, spin-polarised): from 3.1 min to 5.1 min (both of those: bands at 320 k-points) on 4 vCPUs (Intel Xeon), summing to 22 min.", "r²SCAN single point with band energies, 3 runs (7 atoms, 576 k-points, spin-polarised): from 1.7 min (bands at 700 k-points) to 2.9 min (bands at 1,008 k-points) on 16 vCPUs (Intel Xeon), summing to 7.5 min.", "BoltzTraP2, band interpolation and Boltzmann transport, 4 runs (7 atoms, 10 bands): from 7 s (113 irreducible k-points) to 20 s (2,017 irreducible k-points) on 4 vCPUs (AMD EPYC), summing to 48 s.", "Together these used 3.5 vCPU-hours."]}}